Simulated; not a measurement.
{"material": "amorphous SiO₂/largely crystalline HfO₂ with an oxide layer of 75% Ce and 25% Lu", "family": "dipole layers between amorphous silica and largely crystalline hafnia", "design": {"dopant": "Lu", "codopant": "Ce", "share": 75}, "added_cations_1e14_per_cm2": {"Ce": 5.44, "Lu": 1.81}, "method": "Learned potentials made this structure. NEP89 quenched the two films, and PET-MAD relaxed them, and then, with every mass set to 25 u, melted the middle of the stack at 5000 K, held it at 3200 K for 4.5 ps, cooled it to 1400 K in 9 ps and then to 100 K, and relaxed it. r²SCAN at 500 eV (PAW, Γ point, dipole correction) then relaxed it for up to 12 steps, towards 0.12 eV/Å. Atoms tagged 0 stayed where the potentials put them, and those tagged 2 moved as one body. The undoped stacks' and crystalline oxides' values were calculated beforehand in the DFT code, with the same PAW files. A threshold shift is the vacuum step of a blank, which is the same stack with a layer of HfO₂, less this stack's.", "check_against_measurements": "This method missed its check: for six elements, differences between mean shifts were 0.32 V off, where 0.25 was allowed and predicting no change gives 0.44. That supports a large change's direction, and not its size. The other quantities are unchecked. No measured shift was compared for Ce. No measured shift was compared for Lu.", "limits": "There is no silicon channel, gate metal or fixed charge, and the layer was put at the interface by hand. The potentials have no explicit long-range electrostatics. PET-MAD's energies favour large dipoles more than r²SCAN's do, so it probably exaggerates differences between layers. The slab's free faces can set its gap. The melt's height is fixed by an assumed volume for each oxide, which the added thickness mostly repeats.", "note": "This is one small glass. Its step scatters from glass to glass by 0.6 to 1.2 V, depending on the layer, so only the mean of many is a prediction. A state's shares are as the DFT code divides it among the atoms, and another division would give other shares.", "zero_of_the_shifts": "The blank only adds HfO₂ to HfO₂, which should shift nothing, yet its vacuum step lies 0.26 ± 0.05 V from that of the stack with no layer, for an unknown cause. So the zero of these shifts is unsure by about that much, and those from the blank were mostly more negative than the measured ones.", "threshold_shift_of_all_cells_V": {"mean": -0.427, "standard_error": 0.062, "cells": 127, "mean_from_the_stack_with_no_layer": -0.159}, "r2SCAN": {"vacuum_step_hafnia_less_silica_eV": -1.239, "slab_gap_eV": 1.679, "highest_filled_state_shares": {"O": 0.86, "Si": 0.02, "Hf": 0.0, "Lu": 0.01, "Ce": 0.11}, "lowest_empty_state_shares": {"O": 0.06, "Si": 0.0, "Hf": 0.0, "Lu": 0.0, "Ce": 0.94}, "threshold_shift_V": -0.386, "largest_force_left_eV_per_angstrom": 0.103, "dopants": {"Ce": {"effective_coordination_number": 4.64, "oxygen_bond_angstrom": 2.208, "share_of_its_oxygens_on_Si": 0.27, "share_of_its_oxygens_on_Hf": 0.54}, "Lu": {"effective_coordination_number": 5.51, "oxygen_bond_angstrom": 2.226, "share_of_its_oxygens_on_Si": 0.5, "share_of_its_oxygens_on_Hf": 0.33}}, "Si_O_Si_bridges": 43, "oxygens_on_one_Si": 11, "O_O_bonds": 0}, "structure_from_the_learned_potentials": {"cell_angstrom": [10.5, 10.5, 30.0], "elements": "O Si O O O O O O O O O O O Si Si Si O O Si Si O O O O Si Si O Si Si O Si O Si O O O O Si O Si Si O O O Si O O O O O Si O O O O O O O Si O Si O Si O O Si Si Si Si O O O O Hf O O O Hf O O O Hf O O Hf O O Hf Hf O O Hf O O O O Hf O O O O Hf Hf O Hf O Hf Hf O Hf O O O Hf O O Hf O O Hf O O O Hf Hf O Hf O O O O Hf Hf O O Hf O O O O O Hf O O O O Lu O O O O O O O O Ce O Ce O Ce Ce O Lu O O Ce Ce", "tags": "10011000111011110011001000001110011011000111110101101001111000011100110012112122211122112221111112212122222121121222112122112111221221122111222111111111111111111111111", "positions_angstrom": [[0.038, 1.777, 13.176], [8.002, 7.991, 6.333], [7.133, 3.147, 7.704], [7.96, 6.548, 9.786], [1.157, 6.028, 10.86], [8.863, 3.274, 5.796], [6.727, 7.056, 5.946], [1.797, 2.548, 8.783], [9.623, 5.666, 12.565], [7.073, 5.862, 12.415], [4.917, 9.703, 10.993], [3.029, 1.208, 6.869], [5.04, 7.16, 12.449], [0.239, 0.213, 13.671], [1.036, 2.689, 12.273], [8.499, 4.311, 15.799], [7.755, 9.486, 5.671], [6.931, 1.698, 5.447], [8.252, 4.826, 12.733], [5.397, 5.56, 12.007], [6.109, 5.636, 8.079], [7.339, 0.576, 7.807], [0.384, 2.87, 10.807], [2.779, 5.827, 8.685], [5.842, 5.8, 6.492], [6.678, 1.872, 8.574], [9.803, 2.257, 8.252], [6.895, 0.259, 6.249], [4.378, 8.808, 9.761], [7.446, 4.71, 20.366], [0.732, 5.733, 12.421], [10.271, 7.116, 8.464], [10.006, 3.238, 6.933], [6.742, 1.672, 12.783], [7.914, 4.232, 14.242], [5.298, 10.439, 6.251], [6.555, 9.172, 14.075], [7.664, 2.031, 11.538], [10.113, 4.796, 7.379], [2.876, 5.554, 7.085], [8.895, 7.682, 9.122], [6.933, 2.133, 10.107], [2.466, 1.916, 12.325], [8.565, 0.672, 11.298], [9.784, 10.177, 10.924], [5.576, 1.949, 18.912], [8.03, 8.326, 7.918], [3.052, 7.925, 10.112], [1.516, 6.285, 6.5], [9.912, 0.062, 15.015], [2.862, 1.252, 13.791], [4.183, 9.732, 8.416], [1.834, 10.474, 14.054], [0.881, 2.665, 6.284], [4.234, 6.1, 6.361], [9.179, 8.812, 10.272], [3.57, 5.592, 11.409], [5.808, 5.152, 10.474], [2.679, 6.318, 10.26], [3.01, 3.944, 6.891], [10.464, 6.344, 7.04], [6.355, 4.455, 5.677], [4.367, 0.51, 7.454], [8.35, 3.489, 11.791], [0.285, 0.443, 9.885], [6.375, 6.273, 9.492], [2.219, 2.569, 7.203], [7.271, 3.165, 6.091], [0.42, 2.01, 9.432], [5.638, 7.728, 9.597], [9.401, 7.14, 6.034], [5.075, 1.674, 8.357], [10.421, 9.821, 17.666], [9.193, 10.056, 24.125], [5.591, 9.643, 18.824], [3.558, 0.241, 16.553], [5.693, 8.593, 22.732], [9.214, 5.866, 20.361], [2.193, 0.816, 22.545], [2.194, 3.341, 22.733], [7.443, 0.85, 24.501], [7.34, 8.359, 18.966], [5.138, 6.897, 15.117], [9.387, 4.451, 18.743], [7.442, 7.474, 23.021], [3.941, 6.1, 24.493], [7.686, 9.938, 20.168], [3.916, 3.184, 19.346], [2.193, 10.058, 24.126], [3.944, 8.908, 24.553], [9.191, 0.81, 22.542], [5.742, 0.572, 20.35], [7.453, 1.889, 20.881], [0.851, 2.827, 17.064], [2.296, 1.793, 18.923], [7.414, 7.197, 20.875], [0.5, 3.243, 19.092], [3.943, 0.85, 24.496], [2.193, 8.591, 22.734], [2.119, 7.164, 18.925], [5.694, 6.067, 22.54], [2.179, 5.796, 20.427], [3.943, 2.225, 23.026], [9.193, 3.336, 22.737], [5.693, 4.81, 24.122], [7.44, 3.66, 24.552], [3.941, 7.476, 23.023], [1.362, 3.991, 15.529], [7.442, 8.908, 24.548], [3.922, 8.439, 19.145], [9.232, 1.731, 18.706], [0.444, 3.657, 24.552], [5.378, 4.528, 18.716], [5.694, 10.059, 24.125], [9.194, 8.587, 22.734], [0.44, 6.098, 24.502], [9.184, 0.761, 20.468], [3.968, 7.182, 20.824], [9.196, 6.06, 22.541], [2.225, 0.489, 20.465], [2.187, 6.064, 22.543], [3.944, 3.66, 24.551], [3.958, 9.936, 20.672], [0.517, 8.468, 19.114], [0.442, 7.471, 23.027], [0.448, 4.71, 20.621], [5.705, 5.78, 20.455], [5.198, 3.617, 16.111], [0.444, 8.907, 24.553], [7.442, 6.101, 24.493], [3.934, 1.924, 20.927], [2.192, 4.808, 24.125], [7.442, 2.223, 23.027], [9.215, 7.4, 18.934], [3.948, 4.633, 20.778], [0.443, 2.222, 23.026], [5.693, 3.342, 22.731], [0.34, 9.948, 20.491], [6.569, 0.8, 15.939], [0.448, 2.005, 20.823], [5.696, 0.816, 22.544], [9.193, 4.808, 24.125], [0.441, 0.848, 24.497], [2.269, 9.671, 18.81], [8.29, 2.777, 16.37], [4.18, 8.085, 17.157], [3.513, 6.194, 13.818], [2.305, 2.321, 14.905], [2.261, 4.354, 18.879], [7.559, 9.098, 17.121], [0.438, 7.222, 20.887], [10.44, 9.783, 12.356], [1.178, 4.164, 12.986], [7.484, 5.14, 16.78], [2.865, 5.225, 15.679], [6.437, 8.796, 12.225], [4.391, 0.923, 13.999], [7.445, 3.383, 18.526], [10.033, 4.78, 15.605], [1.692, 0.563, 16.878], [5.852, 2.564, 14.554], [5.762, 7.045, 18.858], [8.652, 0.442, 16.649], [4.951, 4.541, 13.214], [1.504, 6.666, 13.434], [5.464, 9.53, 16.111], [5.053, 5.808, 16.738]]}, "structure_after_r2SCAN": {"cell_angstrom": [10.5, 10.5, 30.0], "elements": "O Si O O O O O O O O O O O Si Si Si O O Si Si O O O O Si Si O Si Si O Si O Si O O O O Si O Si Si O O O Si O O O O O Si O O O O O O O Si O Si O Si O O Si Si Si Si O O O O Hf O O O Hf O O O Hf O O Hf O O Hf Hf O O Hf O O O O Hf O O O O Hf Hf O Hf O Hf Hf O Hf O O O Hf O O Hf O O Hf O O O Hf Hf O Hf O O O O Hf Hf O O Hf O O O O O Hf O O O O Lu O O O O O O O O Ce O Ce O Ce Ce O Lu O O Ce Ce", "tags": "10011000111011110011001000001110011011000111110101101001111000011100110012112122211122112221111112212122222121121222112122112111221221122111222111111111111111111111111", "positions_angstrom": [[-0.03, 1.883, 13.131], [8.002, 7.991, 6.333], [7.133, 3.147, 7.704], [7.948, 6.56, 9.788], [1.107, 6.1, 10.815], [8.863, 3.274, 5.796], [6.727, 7.056, 5.946], [1.797, 2.548, 8.783], [9.54, 5.787, 12.483], [6.994, 5.954, 12.384], [4.888, 9.727, 10.984], [3.029, 1.208, 6.869], [4.971, 7.238, 12.409], [0.181, 0.33, 13.648], [0.965, 2.797, 12.227], [8.453, 4.454, 15.743], [7.755, 9.486, 5.671], [6.931, 1.698, 5.447], [8.187, 4.923, 12.673], [5.318, 5.626, 11.982], [6.109, 5.636, 8.079], [7.339, 0.576, 7.807], [0.322, 2.951, 10.759], [2.779, 5.827, 8.685], [5.842, 5.8, 6.492], [6.678, 1.872, 8.574], [9.803, 2.257, 8.252], [6.895, 0.259, 6.249], [4.361, 8.82, 9.752], [7.419, 4.868, 20.311], [0.65, 5.836, 12.368], [10.271, 7.116, 8.464], [10.006, 3.238, 6.933], [6.768, 1.692, 12.787], [7.867, 4.346, 14.191], [5.298, 10.439, 6.251], [6.441, 9.27, 14.069], [7.647, 2.085, 11.526], [10.113, 4.796, 7.379], [2.876, 5.554, 7.085], [8.895, 7.682, 9.122], [6.889, 2.16, 10.109], [2.405, 2.048, 12.281], [8.586, 0.763, 11.223], [9.774, 10.219, 10.908], [5.566, 2.108, 18.874], [8.03, 8.326, 7.918], [3.024, 7.954, 10.084], [1.516, 6.285, 6.5], [9.862, 0.207, 14.997], [2.811, 1.402, 13.746], [4.183, 9.732, 8.416], [1.782, 10.628, 14.026], [0.881, 2.665, 6.284], [4.234, 6.1, 6.361], [9.183, 8.844, 10.253], [3.511, 5.645, 11.41], [5.749, 5.192, 10.465], [2.637, 6.355, 10.237], [3.01, 3.944, 6.891], [10.464, 6.344, 7.04], [6.355, 4.455, 5.677], [4.367, 0.51, 7.454], [8.285, 3.573, 11.757], [0.326, 0.469, 9.912], [6.36, 6.293, 9.489], [2.219, 2.569, 7.203], [7.271, 3.165, 6.091], [0.415, 2.029, 9.428], [5.627, 7.751, 9.592], [9.401, 7.14, 6.034], [5.075, 1.674, 8.357], [10.419, 9.998, 17.613], [9.177, 10.2, 24.074], [5.576, 9.801, 18.807], [3.561, 0.453, 16.548], [5.677, 8.736, 22.681], [9.198, 6.022, 20.311], [2.177, 0.959, 22.494], [2.178, 3.484, 22.682], [7.428, 0.993, 24.45], [7.317, 8.512, 18.935], [5.013, 7.022, 15.064], [9.363, 4.614, 18.708], [7.426, 7.618, 22.97], [3.926, 6.244, 24.442], [7.675, 10.091, 20.131], [3.891, 3.343, 19.299], [2.178, 10.201, 24.075], [3.928, 9.052, 24.502], [9.175, 0.954, 22.491], [5.723, 0.729, 20.313], [7.44, 2.051, 20.822], [0.836, 2.986, 17.013], [2.258, 1.953, 18.878], [7.393, 7.346, 20.819], [0.476, 3.408, 19.053], [3.928, 0.994, 24.446], [2.178, 8.734, 22.683], [2.108, 7.323, 18.882], [5.678, 6.21, 22.489], [2.158, 5.952, 20.382], [3.927, 2.369, 22.975], [9.177, 3.479, 22.686], [5.678, 4.953, 24.071], [7.424, 3.804, 24.501], [3.926, 7.62, 22.972], [1.293, 4.137, 15.455], [7.426, 9.052, 24.497], [3.898, 8.6, 19.112], [9.206, 1.877, 18.643], [0.429, 3.801, 24.501], [5.348, 4.686, 18.678], [5.678, 10.202, 24.074], [9.179, 8.731, 22.683], [0.425, 6.242, 24.451], [9.164, 0.916, 20.419], [3.956, 7.33, 20.776], [9.181, 6.203, 22.49], [2.201, 0.643, 20.416], [2.172, 6.208, 22.492], [3.928, 3.803, 24.5], [3.93, 10.088, 20.634], [0.5, 8.623, 19.06], [0.427, 7.614, 22.976], [0.429, 4.86, 20.583], [5.676, 5.936, 20.403], [5.153, 3.736, 16.111], [0.428, 9.05, 24.502], [7.427, 6.245, 24.442], [3.913, 2.074, 20.871], [2.177, 4.952, 24.074], [7.426, 2.366, 22.976], [9.198, 7.568, 18.893], [3.926, 4.776, 20.738], [0.428, 2.366, 22.975], [5.677, 3.486, 22.68], [0.31, 10.1, 20.429], [6.552, 0.975, 15.907], [0.42, 2.159, 20.77], [5.68, 0.96, 22.493], [9.178, 4.951, 24.074], [0.425, 0.991, 24.446], [2.25, 9.833, 18.763], [8.284, 2.93, 16.335], [4.149, 8.265, 17.112], [3.424, 6.282, 13.77], [2.263, 2.477, 14.852], [2.238, 4.518, 18.839], [7.527, 9.264, 17.1], [0.426, 7.373, 20.829], [10.371, 9.847, 12.377], [1.077, 4.272, 12.951], [7.43, 5.284, 16.715], [2.797, 5.345, 15.643], [6.388, 8.852, 12.226], [4.337, 1.056, 13.947], [7.409, 3.534, 18.492], [9.974, 4.952, 15.555], [1.675, 0.747, 16.86], [5.823, 2.682, 14.523], [5.738, 7.202, 18.797], [8.622, 0.607, 16.637], [4.903, 4.618, 13.209], [1.414, 6.776, 13.383], [5.424, 9.71, 16.112], [5.032, 5.921, 16.682]]}, "run_times": ["melt and quench of 2 cells with the learned potential PET-MAD, 64 runs (167 atoms): 2,022 to 11,481 s each on 4 vCPUs (AMD EPYC, Intel Xeon).", "r²SCAN relaxation, 128 runs (167 atoms): 419 to 11,751 s each on 16 vCPUs (AMD EPYC, Intel Xeon).", "HSE06 single point, 4 runs (167 atoms): 603 to 1,278 s each on 16 vCPUs (AMD EPYC, Intel Xeon)."]}